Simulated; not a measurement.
{"what": "The passage of one Ta atom through monolayer 1H-MoTe₂ with two Te vacancies, one in each face and as close as they can be.", "series": ["Metals through monolayer 1H-MoTe₂ with two Te vacancies, one in each face and as close as they can be (the metal changes)", "Ta through openings in monolayer 1H-MoTe₂ (the opening changes)", "Ta through sheets with two chalcogen vacancies, one in each face and as close as they can be (the sheet changes)"], "method": "Plane-wave PAW DFT in our DFT code, with a smooth cutoff about 450 eV, Gaussian smearing of 0.01 eV, a dipole correction and a search for lower electronic states at each minimum and top. Structures, and every value that names no other method, are from r²SCAN+rVV10 on Γ alone, at its own lattice constant. The values of HSE06+rVV10, rev-vdW-DF2, RPBE are single points at those structures, and not their own minima or saddles. HSE06's rVV10 has our DFT code's own fitted damping. RPBE has no dispersion. Each value under energies includes the change that r²SCAN+rVV10 gave on a Γ-centred 3×3 k-mesh. The periodic cell is neutral, with one guest, and the sheet free-standing, with no substrate, metal film or field. Energies are static, with no zero-point or thermal terms, and with collinear spin and no spin–orbit coupling.", "search": "The learned potential PET-MAD-S 1.6 proposed the structures: it dropped the atom on up to ten spots of each face (or of one, where they're alike) and put it at 16 random places in the sheet, all within 2.6 Å of the defect's middle, and relaxed 14 ways through, of which 3 had their minima relaxed in DFT. The minima and tops given here were then relaxed in r²SCAN+rVV10, with every atom free and the cell fixed, the tops by a climbing elastic band. The atom was also dropped into the widest channel in r²SCAN+rVV10 itself. The path is the lowest over all those hops, which may be joined through copies by symmetry. Hops that looked far lower than the highest weren't climbed. No path was tried on which the atom stays behind in place of one of the sheet's, so a lower route may exist. The landings and the path were chosen on the coarser k-mesh. In choosing the deepest minimum, one more within 0.15 eV of the lowest was also compared on the finer one.", "lab_check": "The barriers are unchecked, as we found no measured one for a metal's passage through a known opening. Against related measurements, mostly on supported sheets or bulk crystals, r²SCAN+rVV10 missed two of our marks. Taking a top under the free atom's energy plus 0.3 eV as passable, it gave 4 of 5 reported outcomes (3 of them inferred with DFT's help), but not the only one that was blocked, Au at bilayer silica. For K on graphene it gave a binding 46% (0.46 eV) stronger, and a height just over 7% lower, than those on graphite, against marks of 25% and 7%. It met our marks on 6 bond lengths in graphene's holes (1.2% off on average; 4 are EXAFS fits of N-doped carbon powders) and on adatoms' sites and magnetism (5 of 6 right, but not Co's site).", "known_errors": "The search can miss a lower path or minimum. A second one, with other random starts and twice the effort, moved 5 of 58 random cases' barriers by over 0.1 eV: one down by 0.4 eV (53%), and four up by 8 to 14%. Another learned potential led DFT to a barrier over 0.1 eV lower in 2 of 27 (by 4 to 5%), and to such a deeper minimum in 1 of 28 (by 7% of its binding). Cells about twice as large moved 10 barriers by 0.05 eV on average (1.5% of their mean, but 45% of the smallest), and their binding energies by up to 7%, though the cases that depend most on the k-mesh weren't among them. In 4 cases VASP, on the same structures, differed by up to 0.02 eV in the barrier (at most 8%) and up to 0.13 eV in the binding energy (29% of that one).", "definitions": "A minimum counts if the guest has pulled none of the sheet's atoms from its place and lies within 3.4 Å of the defect's axis, or else only where no other was found. A landing is the lowest such one that an atom dropped from that side relaxed into, which can lie within the sheet, or at which the proposed paths stopped at over 2.3 Å from the middle on that side, if the way from there has the same top. A barrier is the path's top over that landing, so it leaves out the energy to get away again afterwards. The binding energy is the free atom's and the empty sheet's, less that of the deepest minimum that counts, which needn't lie on the path. A height is over the sheet's middle plane, as that lies about the atom. The solid metal is bcc Ta.", "empty_sheet": {"cell": "Mo21Te40", "unstrained_lattice_constant_A": 3.54, "faces_are_alike": true, "widest_straight_channel_radius_to_the_nuclei_A": 1.87, "cell_moment_muB": {"r²SCAN+rVV10": 0.0, "HSE06+rVV10": 0.0, "rev-vdW-DF2": 0.0, "RPBE": 0.0}, "highest_filled_and_lowest_empty_level_from_the_upper_vacuum_eV": {"r²SCAN+rVV10": [-5.1, -4.03], "HSE06+rVV10": [-5.35, -3.89]}, "about": "This is the lowest form that was found from starts near the plain cut. One whose atoms have hopped to other sites could be lower.", "largest_move_as_the_opening_relaxed_A": 0.45}, "free_atom_moment_muB": {"r²SCAN+rVV10": 3.0, "HSE06+rVV10": 3.0, "rev-vdW-DF2": 3.0, "RPBE": 3.0}, "outcome": "In r²SCAN+rVV10 the opening holds the atom 4.5 eV more tightly than the perfect sheet does, so getting away costs more than passing.", "energies": {"barrier_from_above_eV": {"r²SCAN+rVV10": 0.95, "HSE06+rVV10": 0.99, "rev-vdW-DF2": 0.95, "RPBE": 0.95}, "binding_energy_eV": {"r²SCAN+rVV10": 6.94, "HSE06+rVV10": 7.31, "rev-vdW-DF2": 6.89, "RPBE": 6.0}, "top_over_the_free_atom_eV": {"r²SCAN+rVV10": -5.99, "HSE06+rVV10": -6.32, "rev-vdW-DF2": -5.95, "RPBE": -5.05}, "deepest_minimum_over_the_solid_metal_eV": {"r²SCAN+rVV10": 1.37}, "top_over_the_solid_metal_eV": {"r²SCAN+rVV10": 2.31}, "deepest_minimum_over_an_adatom_on_the_perfect_sheet_eV": {"r²SCAN+rVV10": -4.49, "HSE06+rVV10": -4.9, "rev-vdW-DF2": -4.67, "RPBE": -4.33}, "top_over_an_adatom_on_the_perfect_sheet_eV": {"r²SCAN+rVV10": -3.55, "HSE06+rVV10": -3.91, "rev-vdW-DF2": -3.72, "RPBE": -3.38}}, "agreement": {"barrier_from_above": "The 4 functionals span 0.04 eV (4% of r²SCAN+rVV10's value), and agree on the sign.", "binding_energy": "The 4 functionals span 1.31 eV (19% of r²SCAN+rVV10's value), and agree on the sign.", "top_over_the_free_atom": "The 4 functionals span 1.27 eV (21% of r²SCAN+rVV10's value), and agree on the sign."}, "rates": {"about": "log₁₀ of the passages a second of an atom at the upper landing, by Arrhenius's law with an assumed, and not calculated, attempt frequency of 10¹³ per second. It leaves out getting away on the far side, and the atom's leaving by easier ways.", "at_100_C": {"r²SCAN+rVV10": 0.2, "HSE06+rVV10": -0.4, "rev-vdW-DF2": 0.2, "RPBE": 0.2, "spread_in_decades": 0.5}, "at_400_C": {"r²SCAN+rVV10": 5.9, "HSE06+rVV10": 5.6, "rev-vdW-DF2": 5.9, "RPBE": 5.9, "spread_in_decades": 0.3}}, "landing_from_above": {"height_A": 1.63, "nearest_neighbours_A": {"Mo": [2.51, 2.51, 2.51]}, "guest_hirshfeld_moment_muB": 0.05, "guest_bader_charge_e": 0.62, "sheet_bonds_opened": ["Mo–Mo from 2.76 to 3.49 Å"], "largest_move_of_a_sheet_atom_A": 0.38, "cell_moment_muB": {"r²SCAN+rVV10": 1.0, "HSE06+rVV10": 1.0, "rev-vdW-DF2": 1.0, "RPBE": 1.0}, "highest_filled_and_lowest_empty_level_from_the_upper_vacuum_eV": {"r²SCAN+rVV10": [-4.56, -3.94], "HSE06+rVV10": [-4.96, -3.84]}}, "top_of_the_path": {"height_A": 1.5, "nearest_neighbours_A": {"Mo": [2.44, 2.52, 3.32, 3.35], "Te": [2.75, 2.93, 3.04]}, "guest_hirshfeld_moment_muB": 0.02, "guest_bader_charge_e": 0.84, "sheet_bonds_opened": ["Mo–Mo from 2.76 to 3.53 Å", "Mo–Te from 2.76 to 4.23 Å"], "largest_move_of_a_sheet_atom_A": 0.93, "cell_moment_muB": {"r²SCAN+rVV10": 1.0, "HSE06+rVV10": 1.0, "rev-vdW-DF2": 1.0, "RPBE": 1.0}, "highest_filled_and_lowest_empty_level_from_the_upper_vacuum_eV": {"r²SCAN+rVV10": [-4.84, -4.46], "HSE06+rVV10": [-5.11, -4.31]}, "energy_of_bending_the_sheet_alone_eV": 3.07}, "path": {"about": "From above to below, in r²SCAN+rVV10, without the finer mesh. Energies count from the landing from above, and the images' include the smearing's entropy.", "steps": [{"minimum_eV": 0.0, "height_A": 1.63, "nearest_neighbours_A": {"Mo": [2.51, 2.51, 2.51]}}, {"hop": "climbed", "top_eV": 0.89, "images_height_A": [1.63, 1.76, 1.79, 1.5, 1.09, 0.91], "images_eV": [0.0, 0.43, 0.78, 0.89, 0.62, 0.27], "images_cell_moment_muB": [1.0, 1.0, 1.0, 1.0, 1.0, 1.0]}, {"minimum_eV": 0.27, "height_A": 0.91, "nearest_neighbours_A": {"Mo": [2.51, 2.63, 2.98, 3.29], "Te": [2.77, 2.84, 2.87, 2.88]}}, {"hop": "climbed", "top_eV": 0.42, "images_height_A": [0.91, 0.97, 0.45, 0.2, -0.32, -0.79, -0.91], "images_eV": [0.27, 0.42, 0.27, 0.32, 0.2, 0.37, 0.27], "images_cell_moment_muB": [1.0, 1.0, 1.0, 1.0, 1.0, 1.0, 1.0], "its_dips_relaxed": [{"minimum_eV": 0.19, "height_A": 0.34, "nearest_neighbours_A": {"Mo": [2.52, 2.59, 2.76, 3.12], "Te": [2.77, 2.77, 2.84, 3.03]}}, {"minimum_eV": 0.19, "height_A": -0.34, "nearest_neighbours_A": {"Mo": [2.53, 2.59, 2.76, 3.11], "Te": [2.77, 2.77, 2.84, 3.03]}}]}, {"minimum_eV": 0.27, "height_A": -0.91, "nearest_neighbours_A": {"Mo": [2.51, 2.63, 2.98, 3.29], "Te": [2.77, 2.84, 2.87, 2.88]}}, {"hop": "a copy of another by symmetry", "top_eV": 0.89, "images_height_A": [-0.91, -1.09, -1.5, -1.79, -1.76, -1.63], "images_eV": [0.27, 0.62, 0.89, 0.78, 0.43, 0.0], "images_cell_moment_muB": [1.0, 1.0, 1.0, 1.0, 1.0, 1.0]}, {"minimum_eV": 0.0, "height_A": -1.63, "nearest_neighbours_A": {"Mo": [2.51, 2.51, 2.51]}}], "crosses_this_far_from_the_axis_A": 1.5, "higher_paths_tops_eV": [1.16, 1.16]}, "structures": {"about": "Cartesian positions in Å, from r²SCAN+rVV10, of the guest and of 24 of the sheet's atoms about its way.", "cell": [[15.928, 3.065, 0.0], [-10.619, 12.261, 0.0], [0.0, 0.0, 18.0]], "empty": ["Mo -1.38 0.81 0.00", "Te -1.70 2.90 1.77", "Te -1.70 2.90 -1.77", "Mo 3.48 -2.01 0.00", "Te 5.27 -3.05 1.79", "Te 5.27 -3.05 -1.79", "Mo 1.39 0.79 0.00", "Te 3.36 0.02 1.77", "Te 3.36 0.02 -1.77", "Mo 0.00 4.02 0.00", "Te 1.70 2.88 1.77", "Te 1.70 2.88 -1.77", "Mo 5.24 1.03 0.00", "Mo 3.51 4.01 0.00", "Mo -1.73 -5.05 0.00", "Mo -3.48 -2.01 0.00", "Te -1.66 -2.92 1.77", "Te -1.66 -2.92 -1.77", "Te -3.35 0.03 1.77", "Te -3.35 0.03 -1.77", "Mo 1.72 -5.05 0.00", "Mo -0.01 -1.60 0.00", "Te 1.65 -2.91 1.77", "Te 1.65 -2.91 -1.77"], "landing_from_above": ["Ta 0.12 -0.06 1.64", "Mo -1.57 0.91 0.05", "Te -1.69 2.97 1.82", "Te -1.68 2.97 -1.80", "Mo 3.49 -2.02 0.00", "Te 5.28 -3.06 1.78", "Te 5.29 -3.07 -1.77", "Mo 1.65 1.06 0.00", "Te 3.42 0.01 1.81", "Te 3.44 0.01 -1.81", "Mo 0.03 4.05 0.00", "Te 1.75 3.04 1.82", "Te 1.73 3.06 -1.87", "Mo 5.25 1.01 0.00", "Mo 3.51 4.07 -0.02", "Mo -1.77 -5.06 -0.01", "Mo -3.50 -2.05 0.00", "Te -1.76 -3.03 1.83", "Te -1.80 -3.02 -1.87", "Te -3.42 -0.02 1.82", "Te -3.41 -0.02 -1.80", "Mo 1.75 -5.06 0.00", "Mo -0.10 -1.96 0.01", "Te 1.70 -2.98 1.81", "Te 1.70 -2.99 -1.80"], "top_of_the_path": ["Ta 1.11 -0.14 1.46", "Mo -1.60 1.07 -0.03", "Te -1.71 3.05 1.78", "Te -1.78 3.02 -1.91", "Mo 3.49 -2.14 0.21", "Te 5.37 -3.14 1.90", "Te 5.24 -3.03 -1.68", "Mo 0.77 1.08 -0.62", "Te 3.79 -0.12 2.10", "Te 3.26 0.03 -1.43", "Mo -0.08 4.12 -0.14", "Te 1.66 2.74 1.42", "Te 1.75 3.23 -2.04", "Mo 5.34 1.02 0.07", "Mo 3.56 4.07 -0.08", "Mo -1.75 -5.08 0.00", "Mo -3.46 -2.02 0.00", "Te -1.71 -3.01 1.80", "Te -1.68 -2.96 -1.81", "Te -3.40 0.02 1.79", "Te -3.41 0.02 -1.79", "Mo 1.76 -5.06 0.08", "Mo 0.13 -2.00 0.08", "Te 1.71 -3.06 2.03", "Te 1.79 -3.01 -1.74"]}, "run_times": ["relaxation with r²SCAN+rVV10 in our DFT code (3 atoms): 9 s on 8 vCPUs (AMD EPYC).", "starting structures, relaxed by the learned potential PET-MAD-S 1.6 (61 atoms): 36 s on 4 vCPUs (AMD EPYC).", "r²SCAN+rVV10 relaxations in our DFT code, with searches for lower electronic states, 27 runs (61 to 62 atoms): 117 to 1,313 s each on 16 vCPUs (AMD EPYC, Intel Xeon).", "a search for resting places and paths, by the learned potential PET-MAD-S 1.6 (62 atoms): 2,343 s on 8 vCPUs (AMD EPYC).", "r²SCAN+rVV10 climbing elastic band in our DFT code, with a search for lower electronic states at its top, 6 runs (62 atoms): 2,225 to 6,840 s each on 16 vCPUs (AMD EPYC, AMD EPYC 9755, Intel Xeon).", "single points in our DFT code, with searches for lower electronic states, by r²SCAN+rVV10, rev-vdW-DF2, RPBE, 5 runs (1 to 62 atoms): 84 to 2,415 s each on 16 vCPUs (AMD EPYC, Intel Xeon, Intel Xeon 6975P-C).", "HSE06+rVV10 single point in our DFT code, started from r²SCAN+rVV10's, with searches for lower electronic states, 2 runs (62 atoms): 2,939 to 5,446 s each on 16 vCPUs (Intel Xeon).", "single points in our DFT code, with searches for lower electronic states, by r²SCAN+rVV10 (61 atoms): 1,645 s on 16 vCPUs (Intel Xeon).", "HSE06+rVV10 single point in our DFT code, started from r²SCAN+rVV10's, with searches for lower electronic states, 2 runs (1 to 61 atoms): 16 to 58 s each on one H200.", "r²SCAN+rVV10 relaxation of the solid metal in our DFT code (1 atoms): 20 s on 8 vCPUs (AMD EPYC)."]}